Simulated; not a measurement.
{"series": "The ions of Hf(NMe2)₄₋ₙ(OMe)ₙ, in the gas", "what_changes": "the number of NMe2 ligands that OMe replaces, n", "about": "These values are gathered from the members' own records, and the series may have further members that aren't given here. A pair of members is compared in the methods that have both. The methods disagree on it if two put it in opposite orders, each by more than any stated margin, and it's otherwise too close to tell if one is within that margin. Signs are counted likewise. A percentage is null where the mean size is within the margin. Agreement between methods doesn't show that they're right.", "quantities": [{"quantity": "the vertical ionisation energy, in eV", "methods_and_checks": ["Single points in PySCF, in a triple-zeta basis with diffuse functions (quadruple zeta for CCSD(T)), on ωB97X-D3(BJ) structures, with a shared spin–orbit shift and, unless the value is vertical, zero-point energy. A member may never have been made. The check that follows covers only the members that are marked as within it. On 24 measured vertical ionisation energies of transition metals' compounds (d⁰ and d¹⁰ halides and oxides, metallocenes and two carbonyls), ωB97M-V is off by a mean of 0.22 eV (2.3%), which passes the limit of 5% that was set beforehand, as do its trends."], "members": [{"member": "Hf(NMe2)4", "ωB97M-V": 7.58, "PBE0-D3(BJ)": 7.06, "r²SCAN-D4": 6.7, "B2GP-PLYP-D3(BJ)": 7.54}, {"member": "Hf(NMe2)3(OMe)", "ωB97M-V": 7.76, "PBE0-D3(BJ)": 7.33, "r²SCAN-D4": 7.01, "B2GP-PLYP-D3(BJ)": 7.72}, {"member": "Hf(OMe)4", "ωB97M-V": 9.69, "PBE0-D3(BJ)": 9.04, "r²SCAN-D4": 8.54, "B2GP-PLYP-D3(BJ)": 9.45}], "agreement": {"margin": 0.05, "all methods": {"on_each_member's_sign": {"agree": 3, "disagree": 0}, "on_each_pair's_order": {"agree": 3, "disagree": 0}}, "PBE0-D3(BJ) against ωB97M-V": {"on_each_member's_sign": {"agree": 3, "disagree": 0}, "on_each_pair's_order": {"agree": 3, "disagree": 0}, "mean_difference": -0.533, "mean_absolute_difference_as_percent_of_the_mean_size": 6.4, "mean_absolute_difference_in_changes_between_members_as_percent_of_their_mean_size": 10.4}, "r²SCAN-D4 against ωB97M-V": {"on_each_member's_sign": {"agree": 3, "disagree": 0}, "on_each_pair's_order": {"agree": 3, "disagree": 0}, "mean_difference": -0.927, "mean_absolute_difference_as_percent_of_the_mean_size": 11.1, "mean_absolute_difference_in_changes_between_members_as_percent_of_their_mean_size": 19.0}, "B2GP-PLYP-D3(BJ) against ωB97M-V": {"on_each_member's_sign": {"agree": 3, "disagree": 0}, "on_each_pair's_order": {"agree": 3, "disagree": 0}, "mean_difference": -0.107, "mean_absolute_difference_as_percent_of_the_mean_size": 1.3, "mean_absolute_difference_in_changes_between_members_as_percent_of_their_mean_size": 9.5}}}, {"quantity": "the adiabatic ionisation energy, in eV", "methods_and_checks": ["Single points in PySCF, in a triple-zeta basis with diffuse functions (quadruple zeta for CCSD(T)), on ωB97X-D3(BJ) structures, with a shared spin–orbit shift and, unless the value is vertical, zero-point energy. A member may never have been made. Each ion has the lowest form that any start reached. Other isomers weren't searched for, and may lie lower. The check that follows covers only the members that are marked as within it. On 23 measured adiabatic ionisation energies of transition metals' compounds (small oxides, carbonyls, Cp compounds and three monofluorides), ωB97M-V is off by a mean of 0.22 eV (2.9%), which passes the limit of 5% that was set beforehand, as do its trends."], "members": [{"member": "Hf(NMe2)4", "ωB97M-V": 6.95, "PBE0-D3(BJ)": 6.75, "r²SCAN-D4": 6.57, "B2GP-PLYP-D3(BJ)": 6.89}, {"member": "Hf(NMe2)3(OMe)", "ωB97M-V": 7.02, "PBE0-D3(BJ)": 6.8, "r²SCAN-D4": 6.64, "B2GP-PLYP-D3(BJ)": 6.97}, {"member": "Hf(OMe)4", "note": "In r²SCAN-D4 the adiabatic ionisation energy is above the vertical one, by up to 0.23 eV in electronic energy, which a method's own lowest structures and states couldn't give. These are single points on ωB97X-D3(BJ)'s, so at least one of the two values is poor there.", "ωB97M-V": 9.12, "PBE0-D3(BJ)": 8.94, "r²SCAN-D4": 8.75, "B2GP-PLYP-D3(BJ)": 9.17}], "agreement": {"margin": 0.05, "all methods": {"on_each_member's_sign": {"agree": 3, "disagree": 0}, "on_each_pair's_order": {"agree": 2, "disagree": 0, "too_close_to_tell": 1}}, "PBE0-D3(BJ) against ωB97M-V": {"on_each_member's_sign": {"agree": 3, "disagree": 0}, "on_each_pair's_order": {"agree": 2, "disagree": 0, "too_close_to_tell": 1}, "mean_difference": -0.2, "mean_absolute_difference_as_percent_of_the_mean_size": 2.6, "mean_absolute_difference_in_changes_between_members_as_percent_of_their_mean_size": 1.8}, "r²SCAN-D4 against ωB97M-V": {"on_each_member's_sign": {"agree": 3, "disagree": 0}, "on_each_pair's_order": {"agree": 3, "disagree": 0}, "mean_difference": -0.377, "mean_absolute_difference_as_percent_of_the_mean_size": 4.9, "mean_absolute_difference_in_changes_between_members_as_percent_of_their_mean_size": 0.5}, "B2GP-PLYP-D3(BJ) against ωB97M-V": {"on_each_member's_sign": {"agree": 3, "disagree": 0}, "on_each_pair's_order": {"agree": 3, "disagree": 0}, "mean_difference": -0.02, "mean_absolute_difference_as_percent_of_the_mean_size": 0.7, "mean_absolute_difference_in_changes_between_members_as_percent_of_their_mean_size": 5.1}}}, {"quantity": "the adiabatic electron affinity, in eV", "methods_and_checks": ["Single points in PySCF, in a triple-zeta basis with diffuse functions (quadruple zeta for CCSD(T)), on ωB97X-D3(BJ) structures, with a shared spin–orbit shift and, unless the value is vertical, zero-point energy. A member may never have been made. Each ion has the lowest form that any start reached. Other isomers weren't searched for, and may lie lower. The check that follows covers only the members that are marked as within it. On 36 measured adiabatic electron affinities of transition metals' compounds (mostly oxides and carbonyls, with only two halides), ωB97M-V is off by a mean of 0.20 eV (9.8%), which passes the limit of 12% that was set beforehand, as do its trends."], "members": [{"member": "Hf(NMe2)4", "note": "In ωB97M-V the anion lies above the neutral and a free electron, so it's at best metastable.", "ωB97M-V": -0.72, "PBE0-D3(BJ)": -0.66, "r²SCAN-D4": -0.55, "B2GP-PLYP-D3(BJ)": -0.73}, {"member": "Hf(NMe2)3(OMe)", "note": "No form of Hf(NMe2)3(OMe)⁻ was found that holds its electron and lies less than 1 eV above Hf(NMe2)3(OMe), in ωB97X-D3(BJ) and without zero-point energy."}, {"member": "Hf(OMe)4", "note": "In ωB97M-V the anion lies above the neutral and a free electron, so it's at best metastable.", "ωB97M-V": -0.78, "PBE0-D3(BJ)": -0.71, "r²SCAN-D4": -0.61, "B2GP-PLYP-D3(BJ)": -0.82, "CCSD(T)": -0.72}], "agreement": {"margin": 0.05, "all methods": {"on_each_member's_sign": {"agree": 2, "disagree": 0}, "on_each_pair's_order": {"agree": 0, "disagree": 0, "too_close_to_tell": 1}}, "PBE0-D3(BJ) against ωB97M-V": {"on_each_member's_sign": {"agree": 2, "disagree": 0}, "on_each_pair's_order": {"agree": 0, "disagree": 0, "too_close_to_tell": 1}, "mean_difference": 0.065, "mean_absolute_difference_as_percent_of_the_mean_size": 8.7, "mean_absolute_difference_in_changes_between_members_as_percent_of_their_mean_size": 16.7}, "r²SCAN-D4 against ωB97M-V": {"on_each_member's_sign": {"agree": 2, "disagree": 0}, "on_each_pair's_order": {"agree": 1, "disagree": 0}, "mean_difference": 0.17, "mean_absolute_difference_as_percent_of_the_mean_size": 22.7, "mean_absolute_difference_in_changes_between_members_as_percent_of_their_mean_size": 0.0}, "B2GP-PLYP-D3(BJ) against ωB97M-V": {"on_each_member's_sign": {"agree": 2, "disagree": 0}, "on_each_pair's_order": {"agree": 1, "disagree": 0}, "mean_difference": -0.025, "mean_absolute_difference_as_percent_of_the_mean_size": 3.3, "mean_absolute_difference_in_changes_between_members_as_percent_of_their_mean_size": 50.0}}}, {"quantity": "the peak of the total cross section for ionisation by electrons, in Å²", "methods_and_checks": ["The binary-encounter-Bethe (BEB) model, on PySCF's Hartree–Fock orbitals with its threshold moved to DFT's ionisation energy, or on G₀W₀'s levels from ωB97X-D3(BJ). Both have core potentials beyond Ne. On 1 measured peak cross section of a transition metal's compound, BEB on Hartree–Fock's levels is off by 0.30 Å² (2.0%), but that is too few to judge."], "members": [{"member": "Hf(NMe2)4", "BEB on Hartree–Fock's levels": 35.7, "BEB on G₀W₀'s levels": 40.8}, {"member": "Hf(NMe2)3(OMe)", "BEB on Hartree–Fock's levels": 32.2, "BEB on G₀W₀'s levels": 36.6}, {"member": "Hf(OMe)4", "BEB on Hartree–Fock's levels": 21.5, "BEB on G₀W₀'s levels": 24.3}], "agreement": {"BEB on G₀W₀'s levels against BEB on Hartree–Fock's levels": {"on_each_member's_sign": {"agree": 3, "disagree": 0}, "on_each_pair's_order": {"agree": 3, "disagree": 0}, "mean_difference": 4.1, "mean_absolute_difference_as_percent_of_the_mean_size": 13.8, "mean_absolute_difference_in_changes_between_members_as_percent_of_their_mean_size": 16.2}}}, {"quantity": "the mean static electronic polarisability, in Å³", "methods_and_checks": ["ωB97M-V without its VV10 term, in PySCF, with all electrons in x2c-TZVPPall and diffuse functions. The polarisability is the electronic part alone, from the dipole in small static fields. The check that follows covers only the members that are marked as within it. On 16 measured polarisabilities (of hydrides, halides, three metallocenes and OsO4), ωB97M-V is off by a mean of 0.31 Å³ (3.6%), which passes the limit of 6% that was set beforehand, as do its trends."], "members": [{"member": "Hf(NMe2)4", "ωB97M-V": 27.3}, {"member": "Hf(NMe2)3(OMe)", "ωB97M-V": 24.7}, {"member": "Hf(OMe)4", "ωB97M-V": 16.7}]}]}